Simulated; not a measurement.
{"formula": "SrSmCuTe3", "space_group": "Cmcm", "property": "electric field gradients and quadrupole couplings", "method": {"name": "r²SCAN+rVV10", "program": "our DFT code", "known_error": "In our tests on 74 crystals, 83 quadrupole couplings of various elements lay typically 10% from the measured ones, and within 25% four times in five, though small ones can be far off."}, "notes": ["The gradients are for atoms at rest. Vzz is the tensor's principal value of largest size. A coupling is the size of eQVzz/h, for the isotope's tabulated quadrupole moment Q (Stone, IAEA, INDC(NDS)-0833, 2021). A site's number counts its element's sites in the structure's order.", "Spin–orbit coupling is left out, which can move the gradients at and beside Te. In our tests it moved some heavy elements' by next to nothing, and Bi's in Bi₂Se₃ by over half.", "Any hyperfine field from the 4f moments of Sm is left out.", "The remaining notes are on the crystal's structure and ground state.", "Sm is calculated as trivalent, with its 4f electrons held in the core, so their moment and levels are left out. Its PAW file is pslibrary's, regenerated with an added f projector that was set by agreement with VASP.", "Sm's empty 4f level may really lie below the conduction band, and narrow the gap.", "r²SCAN+rVV10 puts Cu's and Ag's filled d levels too high, so such a compound's gap is typically 0.6 to 1.1 eV too narrow, and can close.", "With spin–orbit coupling a gap in r²SCAN+rVV10 is usually too narrow, so it needn't be nearer the real one than the gap without.", "The ground state's values with spin–orbit coupling are our DFT code's without it, plus the changes that VASP finds in r²SCAN, since our DFT code can't add it with our PAW files that hold 4f electrons in the core."], "caution": "Some of these results are doubtful; see the notes after them.", "values": {"sites": {"Sr": {"Vzz_1e21_V_per_m2": -2.69, "asymmetry": 0.43, "isotope": "87Sr", "quadrupole_coupling_size_MHz": 19.9, "highest_NQR_line_MHz": 3.26}, "Sm": {"Vzz_1e21_V_per_m2": null}, "Cu": {"Vzz_1e21_V_per_m2": 0.62, "asymmetry": 0.87, "Vzz_axis": "along a", "isotope": "63Cu", "quadrupole_coupling_size_MHz": 3.32, "highest_NQR_line_MHz": 1.86}, "Te1": {"Vzz_1e21_V_per_m2": -12.3, "asymmetry": 0.72}, "Te2": {"Vzz_1e21_V_per_m2": 13.2, "asymmetry": 0.03}}}, "structure": {"cell": {"a": 4.355, "b": 14.455, "c": 11.468}, "sites": [["Sr", "4c", 0, 0.2467, 0.25], ["Sm", "4a", 0, 0, 0], ["Cu", "4c", 0, 0.5292, 0.25], ["Te", "4c", 0, 0.9208, 0.25], ["Te", "8f", 0, 0.3572, 0.5699]], "relaxed_in": "r²SCAN+rVV10", "starting_structure": "a calculated one, made by putting other elements into a structure from the Materials Project or the Crystallography Open Database and relaxing it with the learned potential PET-OMat"}, "ground_state": {"method": "r²SCAN+rVV10", "program": "our DFT code", "energy_above_hull_meV_per_atom": 0, "magnetic_order_without_4f_moments": "none"}, "notes_on_the_results": {"notes": ["In 10²¹ V/m², Vzz comes out as −0.7 (asymmetry 0.11) at Sm. That isn't given as a value, since the 4f electrons are frozen as a round shell, which leaves out their own gradient.", "By Löwdin's projections, Cu's d orbitals hold 9.83 electrons, and dxy + dx²−y² − (dxz + dyz)/2 − dz² is −0.01, with z along the axis of Vzz. These counts move charge from anions to cations, so they compare only between sites with like neighbours, and to about 0.03 electron. A positive imbalance makes Vzz more positive, but uneven p orbitals, which aren't counted, often outweigh it.", "Where the asymmetry is near 1, Vzz's sign and axis say little.", "The remaining notes are on the crystal's structure and ground state.", "The ground state's band edges weren't searched for again with spin–orbit coupling, so its gap with that may be too wide."]}, "run_times": {"this_property": ["Our DFT code, r²SCAN+rVV10 single point with electric field gradients (12 atoms, 120 k-points): 40 s on 4 vCPUs (Intel Xeon).", "Our DFT code, r²SCAN+rVV10 single point (12 atoms, 120 k-points): 58 s on 4 vCPUs (Intel Xeon).", "Together these used 6.5 vCPU-minutes."]}}